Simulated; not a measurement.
{"series": "added O, on bare Nb(100)", "what_changes": "the coverage", "about": "These values are gathered from the members' own records, and the series may have further members that aren't given here. A pair of members is compared in the methods that have both. The methods disagree on it if two put it in opposite orders, each by more than any stated margin, and it's otherwise too close to tell if one is within that margin. Signs are counted likewise. A percentage is null where the mean size is within the margin. Agreement between methods doesn't show that they're right.", "quantities": [{"quantity": "the mean energy of 1/2 O₂(g) → O(surface), in eV", "methods_and_checks": ["r²SCAN+rVV10, on the lowest structures that a search on learned potentials and DFT's relaxations found. A mean or a change counts from the starting surface. RPBE and rev-vdW-DF2 are single points on the r²SCAN+rVV10 structures and lattice, and of those only rev-vdW-DF2 has dispersion. The cell keeps the untreated lattice, so a modified layer can be strained. Energies have no zero-point, thermal or spin–orbit terms, and none is a barrier. Against measurements, r²SCAN+rVV10 overbound atoms on metals by a mean 12% of their bonds (28% for halogens), where RPBE erred by 5%, and its shifts of levels were off by 38%. Both missed our marks."], "members": [{"member": "1.2 per nm², or 1/8 for each (1×1) cell of the unreconstructed face", "note": "The added atoms lie on the surface, and break none of its back bonds. Its own record lists a doubt.", "r²SCAN+rVV10": -5.4, "RPBE": -4.61, "rev-vdW-DF2": -5.13}, {"member": "2.3 per nm², or 1/4 for each (1×1) cell of the unreconstructed face", "note": "The added atoms lie on the surface, and break none of its back bonds. Its own record lists a doubt.", "r²SCAN+rVV10": -5.4, "RPBE": -4.62, "rev-vdW-DF2": -5.14}, {"member": "4.6 per nm², or 1/2 for each (1×1) cell of the unreconstructed face", "note": "The added atoms lie on the surface, and break none of its back bonds. Its own record lists a doubt.", "r²SCAN+rVV10": -5.43, "RPBE": -4.6, "rev-vdW-DF2": -5.19}, {"member": "6.9 per nm², or 3/4 for each (1×1) cell of the unreconstructed face", "note": "The added atoms lie on the surface, and break none of its back bonds. New bonds among the surface's own atoms: 2 Nb–Nb. Its own record lists a doubt.", "r²SCAN+rVV10": -5.33, "RPBE": -4.49, "rev-vdW-DF2": -5.08}, {"member": "9.2 per nm², or 1 for each (1×1) cell of the unreconstructed face", "note": "The added atoms lie on the surface, and break none of its back bonds. Its own record lists a doubt.", "r²SCAN+rVV10": -5.17, "RPBE": -4.41, "rev-vdW-DF2": -4.95}, {"member": "13.8 per nm², or 3/2 for each (1×1) cell of the unreconstructed face", "note": "Back bonds broken in the cell: 1. Added atoms that lie beneath a neighbour: 2. Its own record lists a doubt.", "r²SCAN+rVV10": -4.96, "RPBE": -4.16, "rev-vdW-DF2": -4.72}, {"member": "18.4 per nm², or 2 for each (1×1) cell of the unreconstructed face", "note": "Back bonds broken in the cell: 12. Added atoms that lie beneath a neighbour: 4. Atoms other than H, N, O, S and halogens that lie over 1.2 Å from the starting places that they best match: 4 Nb (up to 1.7 Å). Its own record lists a doubt.", "r²SCAN+rVV10": -4.84, "RPBE": -4.02, "rev-vdW-DF2": -4.6}, {"member": "27.6 per nm², or 3 for each (1×1) cell of the unreconstructed face", "note": "Back bonds broken in the cell: 21. Added atoms that lie beneath a neighbour: 6. Atoms other than H, N, O, S and halogens that lie over 1.2 Å from the starting places that they best match: 5 Nb (up to 3.6 Å; 4 lifted by over 1.5 Å, and at most 3.1). New bonds among the surface's own atoms: 2 Nb–Nb. Its own record lists a doubt.", "r²SCAN+rVV10": -4.55, "RPBE": -3.85, "rev-vdW-DF2": -4.34}], "agreement": {"margin": 0.03, "all methods": {"on_each_member's_sign": {"agree": 8, "disagree": 0}, "on_each_pair's_order": {"agree": 25, "disagree": 0, "too_close_to_tell": 3}}, "RPBE against r²SCAN+rVV10": {"on_each_member's_sign": {"agree": 8, "disagree": 0}, "on_each_pair's_order": {"agree": 25, "disagree": 0, "too_close_to_tell": 3}, "mean_difference": 0.79, "mean_absolute_difference_as_percent_of_the_mean_size": 15.4, "mean_absolute_difference_in_changes_between_members_as_percent_of_their_mean_size": 14.0}, "rev-vdW-DF2 against r²SCAN+rVV10": {"on_each_member's_sign": {"agree": 8, "disagree": 0}, "on_each_pair's_order": {"agree": 25, "disagree": 0, "too_close_to_tell": 3}, "mean_difference": 0.241, "mean_absolute_difference_as_percent_of_the_mean_size": 4.7, "mean_absolute_difference_in_changes_between_members_as_percent_of_their_mean_size": 6.2}}}, {"quantity": "the change of the work function, in eV", "methods_and_checks": [{"for": ["1.2 per nm², or 1/8 for each (1×1) cell of the unreconstructed face", "2.3 per nm², or 1/4 for each (1×1) cell of the unreconstructed face", "4.6 per nm², or 1/2 for each (1×1) cell of the unreconstructed face", "6.9 per nm², or 3/4 for each (1×1) cell of the unreconstructed face", "9.2 per nm², or 1 for each (1×1) cell of the unreconstructed face"], "about": "r²SCAN+rVV10, on the lowest structures that a search on learned potentials and DFT's relaxations found. A mean or a change counts from the starting surface. RPBE and rev-vdW-DF2 are single points on the r²SCAN+rVV10 structures and lattice, and of those only rev-vdW-DF2 has dispersion. The cell keeps the untreated lattice, so a modified layer can be strained. Energies have no zero-point, thermal or spin–orbit terms, and none is a barrier. Against measurements, r²SCAN+rVV10 overbound atoms on metals by a mean 12% of their bonds (28% for halogens), where RPBE erred by 5%, and its shifts of levels were off by 38%. Both missed our marks."}, {"for": ["13.8 per nm², or 3/2 for each (1×1) cell of the unreconstructed face", "18.4 per nm², or 2 for each (1×1) cell of the unreconstructed face", "27.6 per nm², or 3 for each (1×1) cell of the unreconstructed face"], "about": "r²SCAN+rVV10, on the lowest structures that a search on learned potentials and DFT's relaxations found. A mean or a change counts from the starting surface. RPBE and rev-vdW-DF2 are single points on the r²SCAN+rVV10 structures and lattice, and of those only rev-vdW-DF2 has dispersion. The cell keeps the untreated lattice, so a modified layer can be strained. Energies have no zero-point, thermal or spin–orbit terms, and none is a barrier. Against measurements, r²SCAN+rVV10 overbound atoms on metals by a mean 12% of their bonds (28% for halogens), where RPBE erred by 5%, and its shifts of levels were off by 38%. Both missed our marks. A rebuilt layer's shift of levels depends on the structure that its search ended in, which all the methods share. In 76 such layers a second search moved it by a mean 22% (0.24 eV) in r²SCAN+rVV10, and by up to 2 eV, with a change of sign. It moved 78 plain overlayers' shifts by a mean 4%, and seven of those by 0.05 to 0.5 eV."}], "members": [{"member": "1.2 per nm², or 1/8 for each (1×1) cell of the unreconstructed face", "note": "Its own record lists a doubt.", "r²SCAN+rVV10": -0.11, "RPBE": -0.09, "rev-vdW-DF2": -0.09}, {"member": "2.3 per nm², or 1/4 for each (1×1) cell of the unreconstructed face", "note": "Its own record lists a doubt.", "r²SCAN+rVV10": -0.22, "RPBE": -0.19, "rev-vdW-DF2": -0.19}, {"member": "4.6 per nm², or 1/2 for each (1×1) cell of the unreconstructed face", "note": "Its own record lists a doubt.", "r²SCAN+rVV10": -0.37, "RPBE": -0.34, "rev-vdW-DF2": -0.3}, {"member": "6.9 per nm², or 3/4 for each (1×1) cell of the unreconstructed face", "note": "Its own record lists a doubt.", "r²SCAN+rVV10": -0.48, "RPBE": -0.44, "rev-vdW-DF2": -0.39}, {"member": "9.2 per nm², or 1 for each (1×1) cell of the unreconstructed face", "note": "Its own record lists a doubt.", "r²SCAN+rVV10": 0.28, "RPBE": 0.3, "rev-vdW-DF2": 0.34}, {"member": "13.8 per nm², or 3/2 for each (1×1) cell of the unreconstructed face", "note": "Its own record lists a doubt.", "r²SCAN+rVV10": 0.4, "RPBE": 0.42, "rev-vdW-DF2": 0.46}, {"member": "18.4 per nm², or 2 for each (1×1) cell of the unreconstructed face", "note": "Its own record lists a doubt.", "r²SCAN+rVV10": 0.34, "RPBE": 0.36, "rev-vdW-DF2": 0.38}, {"member": "27.6 per nm², or 3 for each (1×1) cell of the unreconstructed face", "note": "Its own record lists a doubt.", "r²SCAN+rVV10": 1.19, "RPBE": 1.24, "rev-vdW-DF2": 1.2}], "agreement": {"margin": 0.03, "all methods": {"on_each_member's_sign": {"agree": 8, "disagree": 0}, "on_each_pair's_order": {"agree": 28, "disagree": 0}}, "RPBE against r²SCAN+rVV10": {"on_each_member's_sign": {"agree": 8, "disagree": 0}, "on_each_pair's_order": {"agree": 28, "disagree": 0}, "mean_difference": 0.0287, "mean_absolute_difference_as_percent_of_the_mean_size": 6.8, "mean_absolute_difference_in_changes_between_members_as_percent_of_their_mean_size": 2.0}, "rev-vdW-DF2 against r²SCAN+rVV10": {"on_each_member's_sign": {"agree": 8, "disagree": 0}, "on_each_pair's_order": {"agree": 28, "disagree": 0}, "mean_difference": 0.0475, "mean_absolute_difference_as_percent_of_the_mean_size": 11.2, "mean_absolute_difference_in_changes_between_members_as_percent_of_their_mean_size": 5.2}}}, {"quantity": "the energy to take off Nb(g), in eV", "methods_and_checks": ["r²SCAN+rVV10. Each value is one local removal from the lowest structure that a search found, with ligands from within 5 Å. What stays behind was only relaxed, so a value is an upper bound, and can jump by several eV between members with the atom that was within reach and how well its hole heals. All the methods share those structures, so their agreement doesn't make such a jump a trend in etching. None has been checked against a measurement. RPBE and rev-vdW-DF2 are single points on the r²SCAN+rVV10 structures and lattice, and of those only rev-vdW-DF2 has dispersion. The cell keeps the untreated lattice, so a modified layer can be strained. Energies have no zero-point, thermal or spin–orbit terms, and none is a barrier."], "members": [{"member": "1.2 per nm², or 1/8 for each (1×1) cell of the unreconstructed face", "note": "Bonds cut: 4 Nb–Nb and 1 Nb–O. Its own record lists a doubt.", "r²SCAN+rVV10": 7.22, "RPBE": 6.62, "rev-vdW-DF2": 7.73}, {"member": "2.3 per nm², or 1/4 for each (1×1) cell of the unreconstructed face", "note": "Bonds cut: 6 Nb–Nb and 1 Nb–O. Its own record lists a doubt.", "r²SCAN+rVV10": 7.04, "RPBE": 6.41, "rev-vdW-DF2": 7.58}, {"member": "4.6 per nm², or 1/2 for each (1×1) cell of the unreconstructed face", "note": "Bonds cut: 5 Nb–Nb and 1 Nb–O. Its own record lists a doubt.", "r²SCAN+rVV10": 7.17, "RPBE": 6.53, "rev-vdW-DF2": 7.72}, {"member": "6.9 per nm², or 3/4 for each (1×1) cell of the unreconstructed face", "note": "Bonds cut: 6 Nb–Nb and 2 Nb–O. Its own record lists a doubt.", "r²SCAN+rVV10": 7.34, "RPBE": 6.58, "rev-vdW-DF2": 7.87}, {"member": "9.2 per nm², or 1 for each (1×1) cell of the unreconstructed face", "note": "Bonds cut: 5 Nb–Nb and 2 Nb–O. Its own record lists a doubt.", "r²SCAN+rVV10": 7.65, "RPBE": 6.96, "rev-vdW-DF2": 8.24}, {"member": "13.8 per nm², or 3/2 for each (1×1) cell of the unreconstructed face", "note": "Bonds cut: 5 Nb–Nb and 2 Nb–O. Its own record lists a doubt.", "r²SCAN+rVV10": 7.57, "RPBE": 6.79, "rev-vdW-DF2": 8.11}, {"member": "18.4 per nm², or 2 for each (1×1) cell of the unreconstructed face", "note": "Bonds cut: 4 Nb–Nb and 4 Nb–O. Its own record lists a doubt.", "r²SCAN+rVV10": 7.76, "RPBE": 6.76, "rev-vdW-DF2": 8.28}], "agreement": {"margin": 0.03, "all methods": {"on_each_member's_sign": {"agree": 7, "disagree": 0}, "on_each_pair's_order": {"agree": 17, "disagree": 2, "too_close_to_tell": 2}}, "RPBE against r²SCAN+rVV10": {"on_each_member's_sign": {"agree": 7, "disagree": 0}, "on_each_pair's_order": {"agree": 18, "disagree": 2, "too_close_to_tell": 1}, "mean_difference": -0.729, "mean_absolute_difference_as_percent_of_the_mean_size": 9.9, "mean_absolute_difference_in_changes_between_members_as_percent_of_their_mean_size": 46.7}, "rev-vdW-DF2 against r²SCAN+rVV10": {"on_each_member's_sign": {"agree": 7, "disagree": 0}, "on_each_pair's_order": {"agree": 20, "disagree": 0, "too_close_to_tell": 1}, "mean_difference": 0.54, "mean_absolute_difference_as_percent_of_the_mean_size": 7.3, "mean_absolute_difference_in_changes_between_members_as_percent_of_their_mean_size": 8.9}}}, {"quantity": "the energy to take off NbO₂(g), in eV", "methods_and_checks": ["r²SCAN+rVV10. Each value is one local removal from the lowest structure that a search found, with ligands from within 5 Å. What stays behind was only relaxed, so a value is an upper bound, and can jump by several eV between members with the atom that was within reach and how well its hole heals. All the methods share those structures, so their agreement doesn't make such a jump a trend in etching. None has been checked against a measurement. RPBE and rev-vdW-DF2 are single points on the r²SCAN+rVV10 structures and lattice, and of those only rev-vdW-DF2 has dispersion. The cell keeps the untreated lattice, so a modified layer can be strained. Energies have no zero-point, thermal or spin–orbit terms, and none is a barrier."], "members": [{"member": "2.3 per nm², or 1/4 for each (1×1) cell of the unreconstructed face", "note": "Bonds cut: 4 Nb–Nb and 8 Nb–O. It had 1 of its 2 ligands, and took 1 from other atoms. Its own record lists a doubt.", "r²SCAN+rVV10": 9.14, "RPBE": 6.84, "rev-vdW-DF2": 8.42}, {"member": "4.6 per nm², or 1/2 for each (1×1) cell of the unreconstructed face", "note": "Bonds cut: 4 Nb–Nb and 6 Nb–O. It had 2 of its 2 ligands already. With the rest in its lowest known form it would be 9.16 eV in r²SCAN+rVV10, by a run with a doubt. Its own record lists a doubt.", "r²SCAN+rVV10": 9.49, "RPBE": 7.11, "rev-vdW-DF2": 8.86}, {"member": "6.9 per nm², or 3/4 for each (1×1) cell of the unreconstructed face", "note": "Bonds cut: 6 Nb–Nb and 7 Nb–O. It had 2 of its 2 ligands already. With the rest in its lowest known form it would be 8.65 eV in r²SCAN+rVV10. Its own record lists a doubt.", "r²SCAN+rVV10": 9.51, "RPBE": 6.96, "rev-vdW-DF2": 8.82}, {"member": "9.2 per nm², or 1 for each (1×1) cell of the unreconstructed face", "note": "Bonds cut: 7 Nb–Nb and 4 Nb–O. It had 2 of its 2 ligands, but by the net change it left 1 of those behind, and took 1 from other atoms. With the rest in its lowest known form it would be 7.96 eV in r²SCAN+rVV10. Its own record lists a doubt.", "r²SCAN+rVV10": 8.15, "RPBE": 5.86, "rev-vdW-DF2": 7.53}, {"member": "13.8 per nm², or 3/2 for each (1×1) cell of the unreconstructed face", "note": "Bonds cut: 4 Nb–Nb and 8 Nb–O. It had 2 of its 2 ligands, but by the net change it left 1 of those behind, and took 1 from other atoms. Its own record lists a doubt.", "r²SCAN+rVV10": 7.95, "RPBE": 5.26, "rev-vdW-DF2": 7.32}, {"member": "18.4 per nm², or 2 for each (1×1) cell of the unreconstructed face", "note": "Bonds cut: 2 Nb–Nb and 5 Nb–O. It had 2 of its 2 ligands already. With the rest in its lowest known form it would be 7.18 eV in r²SCAN+rVV10, by a run with a doubt. Its own record lists a doubt.", "r²SCAN+rVV10": 8.04, "RPBE": 5.72, "rev-vdW-DF2": 7.37}, {"member": "27.6 per nm², or 3 for each (1×1) cell of the unreconstructed face", "note": "Bonds cut: 1 Nb–Nb and 6 Nb–O. It had 2 of its 2 ligands, but by the net change it left 1 of those behind, and took 1 from other atoms. Its own record lists a doubt.", "r²SCAN+rVV10": 6.67, "RPBE": 4.53, "rev-vdW-DF2": 6.06}], "agreement": {"margin": 0.03, "all methods": {"on_each_member's_sign": {"agree": 7, "disagree": 0}, "on_each_pair's_order": {"agree": 20, "disagree": 0, "too_close_to_tell": 1}}, "RPBE against r²SCAN+rVV10": {"on_each_member's_sign": {"agree": 7, "disagree": 0}, "on_each_pair's_order": {"agree": 20, "disagree": 0, "too_close_to_tell": 1}, "mean_difference": -2.38, "mean_absolute_difference_as_percent_of_the_mean_size": 28.3, "mean_absolute_difference_in_changes_between_members_as_percent_of_their_mean_size": 17.7}, "rev-vdW-DF2 against r²SCAN+rVV10": {"on_each_member's_sign": {"agree": 7, "disagree": 0}, "on_each_pair's_order": {"agree": 20, "disagree": 0, "too_close_to_tell": 1}, "mean_difference": -0.653, "mean_absolute_difference_as_percent_of_the_mean_size": 7.8, "mean_absolute_difference_in_changes_between_members_as_percent_of_their_mean_size": 4.0}}}]}